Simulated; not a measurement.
{"formula": "HgSe0.619Te0.381", "space_group": "P3_221", "property": "random alloy", "of": {"alloy": "HgSe1-xTex", "x": 0.381}, "method": {"name": "r²SCAN+rVV10 on a special quasirandom cell of 84 atoms, at 0 K and without the entropy of mixing; the gap is HSE06's without spin–orbit coupling, self-consistent on one k-point, plus what a dense mesh adds in the end members, and with degenerate band edges averaged", "program": "The DFT code, and icet 4.0 for the arrangement", "known_error": "In our tests on 150 semiconductors to which it gave 1 to 4 eV, HSE06 missed the measured gap by 0.3 eV on average, and was up to about 1 eV too narrow in ionic ones; in 15 alloys, mostly of tetrahedral semiconductors, its bowing was 0.2 eV off on average."}, "notes": ["The distances are means over each shared site's 2 nearest atoms.", "Coordinates of k are in the reciprocal axes of the conventional cell."], "structure": {"cell": {"a": 4.413, "c": 9.975}, "sites": [["Hg", "3a", 0.3136, 0, "2/3"], [{"Se": 0.619, "Te": 0.381}, "3b", 0.4814, 0, "1/6"]], "relaxed_in": "r²SCAN+rVV10", "starting_structure": "one between the relaxed HgSe and HgTe, both begun in the structure of HgSe, which is a calculated one from the Materials Project"}, "values": {"band_gap_eV": 1.21, "band_gap_with_spin_orbit_eV": 1.16, "gap_type": "indirect", "valence_top_at": "near k = (0.04, 0, 0.44)", "conduction_bottom_at": "Γ", "least_direct_gap_eV": 1.33, "gaps_to_the_conduction_edge_at_other_points_eV": {"M": 1.42}, "bowing_at_this_x_eV": 0.21, "end_members_gaps_in_this_structure_eV": {"HgSe": 1.42, "HgTe": 1.0}, "mixing_energy_meV_per_atom": 9.6, "interaction_parameter_eV_per_shared_site": 0.081, "formation_energy_eV_per_atom": -0.205, "density_g_per_cm3": 8.83, "volume_Å3_per_atom": 28.04, "volume_above_vegards_law_percent": 0.7, "mean_nearest_neighbour_distances_Å": {"Hg–Se": 2.54, "Hg–Te": 2.69}}, "ground_state": {"method": "r²SCAN+rVV10", "program": "dft", "energy_above_hull_meV_per_atom": 13}, "notes_on_the_results": {"notes": ["The gap with spin–orbit coupling is HSE06's, less the 0.05 eV that the coupling takes from r²SCAN+rVV10's gap in this cell.", "Among measured and predicted phases the hull is of HgSe (P3_221) and HgTe (F-43m), and lies 3 meV per atom below the end members in this structure, from which the mixing energy is taken.", "The structure is the supercell's average, in HgSe's symmetry, and the atoms lie up to 0.19 Å from its sites. A learned potential took the relaxation's first steps, and DFT finished it.", "The formation energy is relative to solid Hg, trigonal Te and trigonal Se.", "The HgSe on the hull lies 24 meV per atom below its usual form, which is in space group F-43m (COD 9000047)."]}, "run_times": {"this_property": ["r²SCAN+rVV10 single point, 2 runs (6 atoms): 5 s (50 k-points) and 15 s (75 k-points, spin-polarised) on 4 vCPUs (AMD EPYC).", "r²SCAN+rVV10 relaxation (6 atoms, 75 k-points, 7 steps): 17 s on 4 vCPUs (AMD EPYC).", "r²SCAN+rVV10 relaxation (6 atoms, 243 k-points, 5 steps): 5 s on 16 vCPUs (AMD EPYC).", "r²SCAN+rVV10 single point with band energies, 4 runs (6 atoms, 81 k-points): from 11 s (bands at 9 k-points) to 22 s (bands at 69 k-points) on 4 vCPUs (AMD EPYC), summing to 61 s.", "r²SCAN+rVV10+SOC single point with band energies (6 atoms, 50 k-points, bands at 9 k-points): 17 s on 4 vCPUs (AMD EPYC).", "The learned potential PET-MAD, first guess at the structure, which DFT may not use (6 atoms): 9 s on 4 vCPUs (AMD EPYC).", "r²SCAN+rVV10 single point, 4 runs (6 atoms): from 13 s (75 k-points, spin-polarised) to 21 s (112 k-points) on 4 vCPUs (Intel Xeon), summing to 70 s.", "r²SCAN+rVV10 relaxation, 2 runs (6 atoms): 25 s (75 k-points, 7 steps) and 26 s (144 k-points, 6 steps) on 4 vCPUs (Intel Xeon).", "r²SCAN+rVV10 relaxation, 2 runs: 10 s (6 atoms, 243 k-points, 2 steps) and 6.9 min (84 atoms, 2×2×2 k-mesh, 8 steps) on 16 vCPUs (Intel Xeon).", "r²SCAN+rVV10 single point with band energies, 6 runs (6 atoms): from 8 s (14 k-points, bands at 5 k-points) to 36 s (144 k-points, bands at 113 k-points) on 4 vCPUs (Intel Xeon), summing to 85 s.", "r²SCAN+rVV10 single point with band energies (84 atoms, 1 k-point, bands at 6 k-points): 2.4 min on 16 vCPUs (Intel Xeon).", "The learned potential PET-MAD, relaxations of the shaken end members, with the choice of their supercell (84 atoms): 38 s on 4 vCPUs (Intel Xeon).", "HSE06 single point with band energies, 4 runs (6 atoms, bands at 5 k-points): from 32 s (14 k-points) to 72 s (144 k-points) on 16 vCPUs (Intel Xeon), summing to 3.9 min.", "icet and the learned potential PET-MAD, search for a special quasirandom structure, and its relaxation to start DFT from (84 atoms): 74 s on 4 vCPUs (AMD EPYC).", "r²SCAN+rVV10+SOC single point with band energies, 2 runs (6 atoms, 14 k-points, bands at 5 k-points): 22 to 23 s each on 4 vCPUs (Intel Xeon).", "r²SCAN+rVV10+SOC single point with band energies (84 atoms, 1 k-point, bands at 2 k-points): 4.7 min on 16 vCPUs (Intel Xeon).", "HSE06 single point with unfolded bands (84 atoms, 1 k-point, bands at 3 k-points): 54 min on 32 vCPUs (Intel Xeon).", "Together these used 34 vCPU-hours.", "Of these, the runs added for a random alloy's supercell (methods run: r²SCAN+rVV10, a learned potential, HSE06, r²SCAN+rVV10+SOC) used 34 vCPU-hours.", "A calculation may also rest on runs that weren't added for it.", "Its runs, timed or not, include those on its pure end members."]}}